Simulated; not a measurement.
{"formula": "CaMnIrP2", "space_group": "I-4m2", "property": "magnetocrystalline anisotropy and orbital moments", "method": {"name": "r²SCAN with spin–orbit coupling, in the projected form, by second variation, summed by tetrahedra", "program": "dft", "known_error": "On 20 ferromagnetic metals in our tests, given their measured structures and orders, it had the measured easy direction for 16 and the anisotropy constant within a factor of two for 10, but another order can reverse its sign. r²SCAN has no unique form for spins that can tilt. On 60 random magnets with small cells, in the DFT code but with smearing, older PAW data and coarser k-meshes, the spin–orbit part in its multicollinear form, which we trust less, differed from the projected form's by a median of 21%, and had the other sign for 6. In the projected form, second variation came within 10% of self-consistent runs for 56 of the 58 of those that had both."}, "notes": ["These values belong to the calculated collinear order, which may well not be the real one, and another order would have others.", "With so heavy an element, second variation can be a third off a self-consistent result.", "The anisotropy is for 0 K, and includes the dipolar energy. We haven't tested the orbital moments against measurements.", "The remaining notes are on the crystal's structure and ground state.", "r²SCAN can give a metal moments that are too large, or that the real one lacks, and can choose the wrong order."], "structure": {"cell": {"a": 4.026, "c": 9.843}, "sites": [["Ca", "2a", 0, 0, 0], ["Mn", "2c", 0, 0.5, 0.25], ["Ir", "2d", 0, 0.5, 0.75], ["P", "4e", 0, 0, 0.38]], "relaxed_in": "r²SCAN", "starting_structure": "a calculated one from the Alexandria database"}, "values": {"anisotropy_constant_MJ_per_m3": 8.72, "anisotropy_energy_meV_per_magnetic_atom": 4.3, "easy_axis": "c", "hard_axis": "[110]", "direction_is_clear_of_the_k_point_error": true, "orbital_moments_μB": {"spins along c": {"Mn": 0.006, "Ir": 0.007}, "spins along [1 −1 0]": {"Mn": 0.041, "Ir": -0.015}}}, "ground_state": {"method": "r²SCAN", "program": "dft", "energy_above_hull_meV_per_atom": 122, "magnetic_order": "antiferromagnetic"}, "notes_on_the_results": {"notes": ["In the calculated order, spins are opposed in all of the Mn–Mn pairs at 4.03 Å and in 1/3 at 5.69 Å. The real crystal's pattern can be another.", "Spin–orbit coupling is added to the collinear state by second variation. In r²SCAN the spin moments within atomic spheres are Mn ±3.26 μB.", "The easiest direction is c. Spins along [1 −1 0] cost 4.34 meV per magnetic atom more, and along [110], the hardest, 4.49. The barrier between the first two is K = 8.72 MJ/m³, to within about 0.41 from the k-points and how they are summed. The order has less symmetry than the crystal, and this is for the domain whose spins are reversed by the shortest step along [1 −1 1] and kept by that along [111].", "In meV per magnetic atom, the energy along [1 −1 0] less that along c is made of +3.95 from spin–orbit coupling in second variation with smearing, +0.38 from removing the smearing and +0.02 from the dipolar fields between the atoms (without a sample's shape). Half the change in each element's spin–orbit energy is Ca +0.00, Mn +0.36, Ir +3.05, P +0.01. That splits what two elements cause together equally between them, and would add up to the first part if second order were exact.", "Orbital moments are means over a site's atoms, projected on orthogonalised (Löwdin) atomic orbitals, in second variation, and positive where parallel to the atom's spin.", "The dipolar part is summed over the spin density of the run without spin–orbit coupling. It leaves out each atom's field on itself, taking an atom to be all the points that lie nearest to it.", "In its projected form, r²SCAN sees the spin density only along the direction that is being tested, so a tilt of the spins away from that direction has no exchange field.", "The finest k-mesh has 2,304 points. The directions' energies are summed on it by tetrahedra, which have no smearing but converge more slowly with the k-mesh. The density, the spin and orbital moments and the elements' shares have a Gaussian smearing of 0.1 eV. The PAW data and the cutoff, of 627 eV, are the defaults of the DFT code."]}, "run_times": {"this_property": ["r²SCAN single point (10 atoms, 288 k-points, spin-polarised): 36 s on 4 vCPUs (Intel Xeon).", "NumPy and SciPy, dipolar sum over the spin density: 5 s on 4 vCPUs (Intel Xeon).", "r²SCAN single point with force-theorem magnetic anisotropy, continued from the converged state (10 atoms, 288 k-points, 2,304-point k-mesh for the non-self-consistent bands, spin-polarised): 8.2 min on 4 vCPUs (Intel Xeon).", "Together these used 35 vCPU-minutes."]}}